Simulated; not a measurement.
{"fragment": "MoO2", "formula": "MoO2", "covered_by": "Si*, 21 in the cell, or 16.9 a nm²", "face": "tetragonal MoSi₂(112)", "about": "Part of a network of reactions for the thermal atomic layer deposition of MoSi2 on itself. The slab was cut from the crystal at rev-vdW-DF2's lattice (a = 3.215, c = 7.867 Å), and is 8.3 Å thick, with its lowest 57% of atoms held and Si outermost. In rev-vdW-DF2 it had the lowest surface energy of 19 endings of 9 low-index faces that aren't polar, each in its smallest cell, at chemical potentials midway between those of the film's equilibria with its two neighbouring solids. In rev-vdW-DF2's tests of this slab with Cl, CO and an adatom, a finer k-mesh than the energies' moved an energy of adsorption by up to 0.02 eV (1.8%), a wider cell (where the site was the same) by 0.03 eV (2.3%), and more held layers by 0.09 eV (7.4%), where the percentages are of those energies' mean size. Its outer atoms shift off their symmetric places, in patterns that lie within 0.02 eV a cell of one another. The film is taken to be this form of the crystal, though it may grow in another, or be amorphous.", "method": "Plane-wave PAW DFT in our DFT code. rev-vdW-DF2 made the structures and vibrations, from starts that learned potentials proposed, and r²SCAN+rVV10, optB88-vdW and RPBE are single points on those structures. optB88-vdW is close kin to rev-vdW-DF2, so their agreement shows little. RPBE has no dispersion, so it binds large fragments too weakly, to the slab and to each other. A star marks what is adsorbed. Energies are electronic, with no zero-point energy unless they say so. PET-MAD ran with D3 dispersion. The slab is Mo24Si60, with its lowest 48 atoms held, in a cell of 1.24 nm² by 27.5 Å, with a dipole correction. Its k-mesh is 2×2 shifted for structures and 3×3 for energies, which are extrapolated from a Gaussian smearing of 0.2 eV. Each energy had a search for lower electronic states. rev-vdW-DF2's also tested for a magnet, and the other methods have spin only where it found one. In a bond or a structure the slab's atoms are marked (s) and the layer's (l), and z is from the slab's highest atom under the layer alone. Atoms count as bonded within 1.22 times the sum of their covalent radii plus 0.1 Å, and hollows of different stacking aren't told apart. Wavenumbers are with the slab held still, so by the reduced mass the stretch of a bond to one of its atoms is too low, by up to about half where that atom is much the lighter. The layer is held still too, so the stretch of a heavy atom's bond to one of its light atoms can be several times too low. The layer serves as the surface. Its atoms stay near their places in the lowest arrangement found in which all touch the slab, and none of the slab's moves by over about 1.8 Å. Each energy is taken against that layer alone. Whatever the equation names is added to the whole layer. Whether such a layer would form, or last at a process's temperature, isn't tested here.", "the_layer_alone_in_rev-vdW-DF2": {"copies_by_their_bonds": {"Si to 1 Si": 10, "Si to 1 Mo and 2 Si": 5, "Si to 1 Mo and 3 Si": 2, "no bond to the slab": 2, "Si to 1 Mo and 1 Si": 1, "Si to 1 Mo and 4 Si": 1}, "contacts_of_bonding_length_between_copies": {"Si–Si": 33}, "it_rebuilds_the_face": "It moves atoms of the slab by up to about 1.6 Å."}, "known_errors": ["Against 9 binding energies of H, O and small molecules on Ru, Rh and Ir, derived from measurements, the mean absolute error was 0.33 eV (29% of the mean size) in rev-vdW-DF2, 0.49 (43%) in r²SCAN+rVV10, 0.33 (29%) in optB88-vdW and 0.29 (25%) in RPBE. In rev-vdW-DF2, all of them were too strong. RPBE's error is mostly that of NH₃ and two alkanes, which it binds too weakly or not at all. In rev-vdW-DF2, 7 differences between them of over 0.2 eV (0.61 on average) were 25% off, and 100% had the right sign. So rev-vdW-DF2 missed our pass mark (0.2 eV and 25%, with differences under 50% off and 85% right in sign). Trends between faces are barely tested. No measured case had a halogen, a precursor or a large ligand, or was on Mo or a compound.", "In all 26 whole reactions that were checked against tabulated enthalpies (of metal halides, carbonyls and RuO₄), all four methods put the way from the gaseous precursor to the film too far uphill, by a mean 1.6 to 1.9 eV a molecule (47% to 57% of the mean size). Their spread doesn't show this error, and how it's shared among the steps is unknown.", "That check is of clean faces. Among spectators only two values were checked, water's binding among O on Ru and CO's barrier to burning among O on Rh (with 0.44 of a layer, against the measured 0.5), and the mean absolute error was 0.18 eV (20% of the mean size) in rev-vdW-DF2, 0.33 (37%) in r²SCAN+rVV10, 0.18 (21%) in optB88-vdW and 0.27 (30%) in RPBE. These are too few for a pass.", "A lower arrangement may exist. A fragment that is no step's reactant has seldom had such a start.", "Of 161 random states and tops on covered faces, a search twice as long from another seed found one lower by over 0.1 eV for 29 (18%), by 1.12 eV at most, and only a higher one for 25. It found one for 1 of the 2 that had none.", "In 14 random cases with no spin in the narrower cells, VASP's r²SCAN+rVV10 gave the saddles' heights over their two ends within 0.008 eV of this program's on average (1.0% of their mean size), and 0.04 eV at worst."], "search": "The learned potential PET-MAD relaxed 112 starts, and then 64 changes to the lowest. Another learned potential relaxed the lowest again, with more starts. DFT relaxed 4 of the proposed structures.", "reaction": "MoO2(g) → MoO2*", "its_energy_eV": {"covered": {"rev-vdW-DF2": -6.25, "r²SCAN+rVV10": -6.71, "optB88-vdW": -6.18, "RPBE": -4.76, "range": "1.95 eV, 33% of their mean size (0.53 eV without RPBE)", "signs": "agree"}, "clean": {"rev-vdW-DF2": -6.07, "r²SCAN+rVV10": -6.49, "optB88-vdW": -5.97, "RPBE": -5.01}}, "rise_from_the_clean_face_eV": {"rev-vdW-DF2": -0.18, "r²SCAN+rVV10": -0.22, "optB88-vdW": -0.21, "RPBE": 0.25, "range": "0.47 eV, 219% of their mean size (0.04 eV without RPBE)", "signs": "differ, but only by RPBE's"}, "in_rev-vdW-DF2": {"bonded": "Mo to 1 Mo and 8 Si; O to 2 Si; O to 1 Si", "bonded_on_the_clean_face": "Mo to 2 Mo and 5 Si; O to 1 Si (×2)", "bonds_to_the_slab_Å": {"Mo1–Si(l)": [2.41, 2.54, 2.6, 3.02, 3.03, 3.12], "Mo1–Si(s)": [2.51, 2.54], "Mo1–Mo(s)": [3.15], "O2–Si(l)": [1.7, 1.74], "O3–Si(l)": [1.65]}, "own_bonds_Å": {"Mo1–O2": 2.41, "Mo1–O3": 2.12}, "bader_charge_e": -2.32, "bader_charges_e": {"Mo1": 0.66, "O2": -1.58, "O3": -1.4}, "work_function_eV": {"the_layer_alone": 4.59, "with_it": 4.64}, "structure_Å": "Mo1 0.00 0.00 1.22; O2 1.41 -1.26 2.71; O3 -1.33 -1.08 2.46; Mo(s) -1.21 0.48 -1.65; Si(s) 1.25 -0.37 -0.96; Si(s) 0.62 1.93 -0.27; Si(l) -0.15 -2.20 -0.04; Si(l) -0.63 2.92 2.12; Si(l) -1.89 1.41 0.74; Si(l) 2.82 -0.34 2.27; Si(l) 1.12 -2.73 1.88; Si(l) 1.72 1.71 2.15; Si(l) -2.86 -1.45 1.97"}, "doubts": ["Some of these results are doubtful; see the notes after them."], "notes_on_the_results": {"doubts": ["MoO2* moves distant atoms of the slab or the layer by up to 0.54 Å, so its energy may include a change of the face itself."]}, "run_times": ["a search for a fragment's layers with the learned potential PET-MAD (113 atoms): 2,237 s on 16 vCPUs (AMD EPYC).", "anneals by molecular dynamics, and relaxations with a learned potential, and not DFT (105 atoms): 147 s on one shared H100.", "relaxations with a learned potential, and not DFT, 2 runs (105 to 108 atoms): 1 to 23 s each on one shared H100.", "rev-vdW-DF2 relaxation of a slab in our DFT code, 9 runs (105 to 108 atoms): 81 to 459 s each on 16 vCPUs (AMD EPYC, Intel Xeon).", "rev-vdW-DF2 single point on a slab in our DFT code, with a search for lower electronic states, 6 runs (105 to 108 atoms): 18 to 385 s each on 16 vCPUs (AMD EPYC, Intel Xeon).", "a search for a fragment's poses with the learned potential PET-MAD (108 atoms): 641 s on 16 vCPUs (AMD EPYC).", "r²SCAN+rVV10 single point on a slab in our DFT code, with a search for lower electronic states, 3 runs (105 to 108 atoms): 113 to 304 s each on 16 vCPUs (AMD EPYC, Intel Xeon).", "optB88-vdW single point on a slab in our DFT code, with a search for lower electronic states, 3 runs (105 to 108 atoms): 37 to 65 s each on 16 vCPUs (AMD EPYC, Intel Xeon).", "RPBE single point on a slab in our DFT code, with a search for lower electronic states, 3 runs (105 to 108 atoms): 33 to 85 s each on 16 vCPUs (AMD EPYC, Intel Xeon).", "rev-vdW-DF2 force constants of an adsorbate by finite differences in our DFT code (108 atoms): 295 s on 16 vCPUs (AMD EPYC)."]}